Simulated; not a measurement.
{"material": "amorphous Si₂Ta₂O₉ on Ge", "family": "amorphous insulators on silicon, germanium and other cubic channels", "design": {"channel": "Ge", "host": "Si", "guest": "Ta", "share": 0.5, "nitrogen": 0}, "what": "one cell of amorphous Si₂Ta₂O₉", "formula": "Ta16O72Si16", "method": "Quenched from the melt with the learned potential PET-MAD, which also gave the vibrations, and relaxed with its cell in r²SCAN (our DFT code). The gap with vibrations is from one snapshot, so its difference from the gap at rest is noisy. A gap is at Γ. It passes over one filled level for every 20 anions, and up to as many empty ones that are spread over fewer than ten atoms. The optical permittivity is from r²SCAN in VASP.", "check_against_measurements": {"summary": "This method failed its check, against internal photoemission from one group on 12 channels and photoemission from seven groups on silicon. Between channels, a change in the insulator's conduction edge over the channel's valence edge was 0.68 eV off (root mean square), where 0.5 was allowed and predicting no change gives 0.70. A change of insulator was 0.69 eV off for electrons, against 0.64, and 0.87 for holes, against 0.92. Without silica, both were about twice as far off as predicting no change. Against internal photoemission, the conduction edges of insulators other than silica lay 0.5 eV too low on silicon, on average, and 0.5 eV too high on germanium. Barriers for holes were 0.7 eV too high on average, and Al₂O₃'s and HfO₂'s on silicon 0.9 to 2.3 eV too high. Nine of the alloy channels weren't compared, SiGe among them. The channel's gap, which the barrier for electrons subtracts, is unchecked, as are the density, the permittivity and the bonds.", "properties": {}}, "caveats": ["By our own rule, a cell is partly crystallised if its cations' strongest Bragg peak is over half a perfect crystal's. Glassy ones have 0.15 to 0.4 of it, and some lie between.", "The hybrid's gaps of these glasses can miss those of real films by about 2 eV either way. Silica's is 9.9 eV against a measured 8.9 (Afanas'ev and Stesmans, 2000)."], "quench_ps": 13.8, "partly_crystallised": false, "density_g_cm3": 4.736, "optical_permittivity_zz": 3.028, "gap_ev": {"r2scan": 4.08, "hse06": 5.198, "dielectric_dependent_pbe0": 6.752, "dielectric_dependent_pbe0_with_vibrations": 6.386}, "cations": {"Si": {"anions_around": 4.062, "median_bond_angstrom": 1.62}, "Ta": {"anions_around": 5.438, "median_bond_angstrom": 1.939}}, "largest_force_left_ev_angstrom": 0.018, "structure_from_learned_potential": {"lattice_angstrom": [[11.59, 0.0, 0.0], [0.0, 11.59, 0.0], [0.0, 0.0, 11.59]], "sites_fractional": [["O", 0.3712, 0.0682, 0.3828], ["Si", 0.4243, 0.4057, 0.1785], ["Ta", 0.4829, 0.063, 0.2534], ["O", 0.9763, 0.4734, 0.2153], ["Si", 0.4645, 0.6699, 0.8707], ["O", 0.2402, 0.6388, 0.9948], ["O", 0.8052, 0.17, 0.7984], ["Si", 0.5088, 0.4167, 0.9136], ["O", 0.1145, 0.4089, 0.6147], ["O", 0.6447, 0.4151, 0.8782], ["Ta", 0.0653, 0.2931, 0.5041], ["O", 0.3254, 0.183, 0.676], ["O", 0.6378, 0.7285, 0.179], ["O", 0.2957, 0.353, 0.1874], ["O", 0.1673, 0.0141, 0.5585], ["Ta", 0.7408, 0.1733, 0.1206], ["O", 0.1845, 0.1628, 0.9516], ["O", 0.353, 0.0867, 0.1407], ["Ta", 0.7259, 0.4191, 0.5654], ["O", 0.9029, 0.4024, 0.4799], ["O", 0.1019, 0.3945, 0.3687], ["Si", 0.8303, 0.0578, 0.8848], ["O", 0.1844, 0.5073, 0.8129], ["O", 0.7222, 0.9423, 0.1875], ["O", 0.2117, 0.2246, 0.4901], ["O", 0.9069, 0.1426, 0.1369], ["O", 0.1922, 0.5567, 0.2268], ["O", 0.4418, 0.5325, 0.8695], ["O", 0.953, 0.2969, 0.9304], ["O", 0.8295, 0.7183, 0.8763], ["Ta", 0.7044, 0.8115, 0.8306], ["Ta", 0.0335, 0.1844, 0.011], ["Ta", 0.4128, 0.9125, 0.7669], ["O", 0.6579, 0.4145, 0.4166], ["O", 0.1781, 0.8061, 0.4935], ["O", 0.7407, 0.0742, 0.9877], ["O", 0.762, 0.8574, 0.4032], ["Ta", 0.7992, 0.9103, 0.5569], ["O", 0.595, 0.6865, 0.8309], ["Si", 0.815, 0.8843, 0.2776], ["O", 0.5955, 0.1048, 0.3697], ["O", 0.0862, 0.2453, 0.1682], ["O", 0.4386, 0.7282, 0.9969], ["O", 0.7472, 0.805, 0.6638], ["O", 0.903, 0.9896, 0.2936], ["Ta", 0.4384, 0.3045, 0.6771], ["Si", 0.311, 0.7426, 0.055], ["O", 0.0294, 0.6261, 0.9351], ["O", 0.9641, 0.0635, 0.9249], ["Ta", 0.2571, 0.0316, 0.0281], ["Si", 0.6249, 0.859, 0.1253], ["O", 0.1312, 0.4416, 0.0273], ["Ta", 0.7658, 0.6288, 0.1982], ["Ta", 0.028, 0.0852, 0.262], ["O", 0.6473, 0.8531, 0.9894], ["Si", 0.1469, 0.551, 0.9404], ["O", 0.5141, 0.3354, 0.2595], ["O", 0.7269, 0.2058, 0.5519], ["Ta", 0.7985, 0.3508, 0.867], ["O", 0.0648, 0.6211, 0.4383], ["O", 0.4759, 0.401, 0.0477], ["O", 0.8528, 0.0459, 0.6285], ["O", 0.3468, 0.0051, 0.8829], ["O", 0.1152, 0.9758, 0.3498], ["Ta", 0.3082, 0.0947, 0.5359], ["Si", 0.3103, 0.6168, 0.2674], ["O", 0.5795, 0.1386, 0.1462], ["O", 0.8653, 0.495, 0.8591], ["Si", 0.8357, 0.185, 0.6508], ["O", 0.9663, 0.8896, 0.5152], ["O", 0.5089, 0.9151, 0.1899], ["Ta", 0.1347, 0.4061, 0.1902], ["Si", 0.6468, 0.3779, 0.2847], ["O", 0.4184, 0.5363, 0.2305], ["Si", 0.2093, 0.4893, 0.6763], ["Si", 0.0977, 0.9197, 0.48], ["Si", 0.8922, 0.6105, 0.9326], ["O", 0.0062, 0.1872, 0.3815], ["O", 0.3841, 0.7513, 0.7841], ["O", 0.7415, 0.5619, 0.6023], ["O", 0.3807, 0.9615, 0.6195], ["Si", 0.618, 0.1209, 0.5084], ["O", 0.3347, 0.4261, 0.6549], ["O", 0.6523, 0.9942, 0.5523], ["Ta", 0.9648, 0.5106, 0.374], ["O", 0.4979, 0.1767, 0.5606], ["O", 0.1117, 0.0364, 0.1144], ["O", 0.2976, 0.6386, 0.4042], ["O", 0.3217, 0.7344, 0.1936], ["Si", 0.1883, 0.6691, 0.4873], ["O", 0.7359, 0.2755, 0.2535], ["O", 0.8072, 0.9391, 0.826], ["O", 0.8265, 0.5914, 0.348], ["O", 0.4564, 0.3085, 0.838], ["O", 0.5766, 0.3801, 0.6366], ["O", 0.9677, 0.2215, 0.6137], ["O", 0.2532, 0.8669, 0.0316], ["O", 0.8346, 0.5916, 0.0582], ["O", 0.2125, 0.6138, 0.6129], ["O", 0.8619, 0.7692, 0.2163], ["O", 0.807, 0.3365, 0.697], ["O", 0.7501, 0.2956, 0.0204], ["O", 0.6744, 0.4911, 0.2062], ["O", 0.5669, 0.9186, 0.7813]]}, "structure_after_r2scan": {"lattice_angstrom": [[11.457, 0.267, 0.32], [0.267, 12.024, -0.215], [0.32, -0.215, 11.464]], "sites_fractional": [["O", 0.3732, 0.0657, 0.3863], ["Si", 0.4187, 0.4217, 0.1748], ["Ta", 0.491, 0.0501, 0.258], ["O", 0.9581, 0.5057, 0.23], ["Si", 0.4704, 0.673, 0.8643], ["O", 0.2313, 0.6517, 0.9817], ["O", 0.8069, 0.1659, 0.7987], ["Si", 0.5024, 0.4208, 0.9049], ["O", 0.1077, 0.4135, 0.609], ["O", 0.6415, 0.4013, 0.8749], ["Ta", 0.063, 0.2975, 0.4974], ["O", 0.3134, 0.1856, 0.6804], ["O", 0.6654, 0.7183, 0.1801], ["O", 0.2893, 0.3705, 0.1893], ["O", 0.164, 0.0143, 0.5646], ["Ta", 0.7406, 0.1786, 0.1258], ["O", 0.1878, 0.15, 0.9524], ["O", 0.3638, 0.0692, 0.1405], ["Ta", 0.721, 0.4161, 0.571], ["O", 0.8945, 0.4083, 0.4897], ["O", 0.0886, 0.4004, 0.3629], ["Si", 0.8325, 0.0552, 0.8824], ["O", 0.2051, 0.4962, 0.8062], ["O", 0.739, 0.9206, 0.1871], ["O", 0.2072, 0.2205, 0.4895], ["O", 0.9066, 0.1397, 0.1459], ["O", 0.1742, 0.5707, 0.2282], ["O", 0.4511, 0.5404, 0.8625], ["O", 0.9571, 0.2877, 0.9217], ["O", 0.8334, 0.7063, 0.861], ["Ta", 0.7123, 0.8085, 0.8296], ["Ta", 0.0316, 0.183, 0.011], ["Ta", 0.4202, 0.9046, 0.7584], ["O", 0.6508, 0.4264, 0.4245], ["O", 0.1798, 0.8054, 0.512], ["O", 0.7413, 0.0763, 0.9931], ["O", 0.7604, 0.8542, 0.4113], ["Ta", 0.801, 0.9111, 0.5611], ["O", 0.6039, 0.6905, 0.8278], ["Si", 0.8233, 0.8719, 0.2847], ["O", 0.6052, 0.0862, 0.3716], ["O", 0.0697, 0.2821, 0.14], ["O", 0.4327, 0.7306, 0.9933], ["O", 0.7585, 0.8013, 0.6599], ["O", 0.8962, 0.9826, 0.3074], ["Ta", 0.4306, 0.3011, 0.6718], ["Si", 0.2987, 0.7484, 0.0483], ["O", 0.0318, 0.6187, 0.8982], ["O", 0.9649, 0.0627, 0.9235], ["Ta", 0.2654, 0.0279, 0.0285], ["Si", 0.6417, 0.8425, 0.1313], ["O", 0.1315, 0.4637, 0.0244], ["Ta", 0.7965, 0.6192, 0.208], ["Ta", 0.0218, 0.0683, 0.2714], ["O", 0.6543, 0.8457, 0.9924], ["Si", 0.1525, 0.5564, 0.9279], ["O", 0.5129, 0.366, 0.2574], ["O", 0.7272, 0.1986, 0.5466], ["Ta", 0.8004, 0.3426, 0.8671], ["O", 0.0569, 0.6287, 0.4584], ["O", 0.469, 0.4073, 0.0409], ["O", 0.8583, 0.0469, 0.6228], ["O", 0.3579, 0.9978, 0.882], ["O", 0.1149, 0.9667, 0.3563], ["Ta", 0.3036, 0.0926, 0.5446], ["Si", 0.2922, 0.6285, 0.2595], ["O", 0.5793, 0.1389, 0.159], ["O", 0.8616, 0.4828, 0.8581], ["Si", 0.8343, 0.1811, 0.6457], ["O", 0.9691, 0.8844, 0.5178], ["O", 0.5221, 0.903, 0.1989], ["Ta", 0.1273, 0.4224, 0.1847], ["Si", 0.6463, 0.3939, 0.2886], ["O", 0.4059, 0.5527, 0.2123], ["Si", 0.2092, 0.4848, 0.6648], ["Si", 0.1015, 0.9172, 0.4889], ["Si", 0.895, 0.6011, 0.9168], ["O", 0.0134, 0.1912, 0.3685], ["O", 0.3921, 0.7508, 0.7766], ["O", 0.723, 0.549, 0.6298], ["O", 0.3846, 0.9646, 0.6172], ["Si", 0.6214, 0.1154, 0.5099], ["O", 0.3327, 0.4166, 0.6242], ["O", 0.6523, 0.9984, 0.5669], ["Ta", 0.9554, 0.5245, 0.3972], ["O", 0.4947, 0.1737, 0.5589], ["O", 0.1163, 0.0509, 0.1271], ["O", 0.2891, 0.6438, 0.3996], ["O", 0.2966, 0.7425, 0.189], ["Si", 0.1829, 0.6719, 0.4968], ["O", 0.7278, 0.2819, 0.2589], ["O", 0.8094, 0.9374, 0.8248], ["O", 0.8163, 0.6044, 0.3786], ["O", 0.4375, 0.3222, 0.834], ["O", 0.5719, 0.367, 0.6402], ["O", 0.9669, 0.2193, 0.6006], ["O", 0.2433, 0.8719, 0.0262], ["O", 0.8532, 0.5965, 0.0519], ["O", 0.2113, 0.6091, 0.6149], ["O", 0.8861, 0.7571, 0.2329], ["O", 0.8008, 0.3246, 0.6953], ["O", 0.7489, 0.2931, 0.0238], ["O", 0.6964, 0.4951, 0.2135], ["O", 0.5732, 0.9092, 0.7781]]}, "run_times": ["r²SCAN and HSE06 on the channel's crystal in our DFT code (8 atoms): 44 s on 16 vCPUs (Intel Xeon).", "melt, quench and vibrations of the glass with PET-MAD, 6 runs (104 atoms): 1,718 to 2,191 s each on 4 vCPUs (AMD EPYC).", "r²SCAN relaxation of the glass in our DFT code, 6 runs (104 atoms): 182 to 539 s each on 16 vCPUs (AMD EPYC, Intel Xeon).", "levels of the glass in our DFT code, once with HSE06 and twice with dielectric-dependent PBE0, 6 runs (104 atoms): 229 to 577 s each on 16 vCPUs (AMD EPYC, Intel Xeon).", "melt and quench of the insulator on the channel with PET-MAD, 10 runs (234 atoms): 741 to 1,506 s each on 16 vCPUs (AMD EPYC, Intel Xeon).", "r²SCAN relaxation of the stack in our DFT code, 10 runs (234 atoms): 200 to 891 s each on 16 vCPUs (AMD EPYC, Intel Xeon)."]}